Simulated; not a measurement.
{"formula": "La3Au2Sn4", "space_group": "C2/m", "property": "optical response and colour of a metal", "method": {"name": "r²SCAN", "program": "dft", "known_error": "In our tests on 21 metals, its reflectance near 633 nm missed the measured one by 4 percentage points in the median, but by 19 to 28 in copper, TiN and AuAl₂, and in an earlier test by 38 in VN."}, "notes": ["The spectrum is that of independent particles, without local fields or spin–orbit coupling. The free electrons' damping isn't calculated, but taken as 0.1 eV. The transitions between bands are smeared by 0.1 eV, and their lifetimes, which would smooth peaks and dips, are left out.", "A reflectance is a flat surface's at normal incidence, and the colour is that of its mirror reflection in daylight. They and ε are means over polarisations. The film is free-standing and has that mean ε, and the sunlight is AM1.5G. The sphere is far smaller than the wavelength, and a value for a range is a mean over photon energy.", "r²SCAN puts the filled d bands of Au too high, so any transitions from them begin too low, in a true metal by some tenths of an eV. r²SCAN misplaces the f levels of La, so the transitions from or to them are unreliable.", "The lowest plasmon is taken as the first energy at which ε₁ rises through zero with an ε₂ under 2, or under 5 if that zero is sharp. The strongest peak of energy loss can lie far higher. Over 8 eV ε₁ often grazes zero, so the plasmon can be many eV wide, and another zero could have counted. Its energy hasn't been tested against measurement."], "values": {"unscreened_plasma_energy_of_free_electrons_eV": 2.5, "least_unscreened_plasma_energy_over_polarisations_eV": 1.97, "polarisation_of_plasmon_and_onset": "in the direction in which the crystal conducts best", "lowest_plasmon_eV": 12.21, "interband_onset_eV": null, "reflectance_percent": {"450 nm": 47, "550 nm": 45, "633 nm": 47, "650 nm": 48}, "permittivity_at_633_nm": {"ε1": 3.3, "ε2": 17}, "interband_ε2": {"0.5 eV": 30, "0.75 eV": 32, "1 eV": 33, "1.25 eV": 25, "1.5 eV": 20, "2 eV": 16, "3 eV": 14, "5 eV": 9.0}, "colour_CIELAB": {"L*": 73, "a*": 2, "b*": -1, "C*": 3}, "sunlight_absorbed_by_an_opaque_piece_percent": 49, "daylight_through_a_10_nm_film_percent": 28, "width_of_hyperbolic_range_eV": 0.0, "absorption_of_a_small_sphere_in_water_um2_per_um3": {"400 to 700 nm": 14, "700 to 1350 nm": 5.8}, "mean_interband_ε2_from_800_to_2500_nm": 28}, "structure": {"cell": {"a": 12.104, "b": 4.705, "c": 9.147, "beta": 102.99}, "sites": [["La", "2a", 0, 0, 0], ["La", "4i", 0.3406, 0, 0.3347], ["Au", "4i", 0.4194, 0, 0.7411], ["Sn", "4i", 0.0772, 0, 0.4014], ["Sn", "4i", 0.2708, 0, 0.9211]], "relaxed_in": "r²SCAN", "starting_structure": "a guess, made by putting other elements into a known structure and scaling its cell"}, "ground_state": {"method": "r²SCAN", "program": "dft", "energy_above_hull_meV_per_atom": 19, "magnetic_order": "none"}, "notes_on_the_results": {"notes": ["The free electrons' plasma energy is 2.50 eV (3.1 along b, 2.3 at 20° from c and 2.0 at 33° from a). The plasmon is given for light polarised in the direction in which the crystal conducts best. That polarisation's ε₁ first rises through zero at 0.51 eV, but with an ε₂ of 34 that is too damped to count as a plasmon. The lowest zero that is sharp, or has little loss, is the plasmon at 12.21 eV.", "Up to 8 eV, the mean ε₂ of the transitions between bands has a local peak of 34 at 0.9 eV. For light polarised in the direction in which the crystal conducts best, the ε₂ of the transitions between bands is already over 1 at 0.3 eV, the lowest energy that is looked at, so no onset is given. A clear window, in which it stays under 1 just above the plasmon, is looked for only where the plasmon lies under 5 eV.", "At 633 nm, by axis, ε is 0.25 + 20i at 37° from c, 4.5 + 19i along b and 5.2 + 11i at 50° from a. Depending on the polarisation, the reflectance runs from 39 to 53%, a contrast of 14 points.", "The absorption of a small sphere of it in water has no strong, clear peak between 0.5 and 5 eV, but rises to 56 μm² per μm³ by 5 eV. The sphere's plasmon needs ε₁ near −3.5 and a small ε₂.", "From 2.75 eV to 4.04 eV, ε₁ is negative for one polarisation and positive for another, and that is the widest of several such stretches. But to count as hyperbolic it has to be larger in size than ε₂ in both, and no such range is 0.05 eV wide. Within that stretch it comes nearest at 3.67 eV, where ε is −1.7 + 13i along b and 1.5 + 12i at 30° from a."]}, "run_times": {"this_property": ["r²SCAN single point with independent-particle optics (9 atoms, 240 k-points, 171 bands, k·p interpolation between the k-points): 3.0 min on 4 vCPUs (AMD EPYC)."]}}